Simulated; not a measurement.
{"formula": "MgZr2In", "space_group": "I4/mmm", "property": "electric field gradients and quadrupole couplings", "method": {"name": "r²SCAN", "program": "dft", "known_error": "In our tests on 74 crystals, none a known magnet or with a U, 83 quadrupole couplings lay typically 10% from the measured ones, but small ones can be far off, and in four salts with nearly degenerate d orbitals Fe's Mössbauer splittings were mostly 1.6 to 3 times too large."}, "notes": ["The gradients are for atoms at rest. Vzz is the tensor's principal value of largest size. A coupling is the size of eQVzz/h, for the isotope's tabulated quadrupole moment Q (Stone, IAEA, INDC(NDS)-0833, 2021).", "Spin–orbit coupling is left out, which can move the gradients at and beside In. In our tests it moved some heavy elements' by next to nothing, and Bi's in Bi₂Se₃ by over half.", "The gradients are those of the magnetic state, whose order, uneven filling of the orbitals or slight distortion can give a site a gradient or an asymmetry that the structure's symmetry forbids. Where it makes a site's atoms differ, the largest is given. An NQR line leaves out the hyperfine field of that order, which would split it."], "caution": "Some of these results are doubtful; see the notes after them.", "structure": {"cell": {"a": 4.424, "c": 8.936}, "sites": [["Mg", "2a", 0, 0, 0], ["Zr", "4d", 0, 0.5, 0.25], ["In", "2b", 0, 0, 0.5]], "relaxed_in": "r²SCAN", "starting_structure": "a calculated one from the Alexandria database"}, "values": {"sites": {"Mg": {"Vzz_1e21_V_per_m2": -1.86, "asymmetry": 0.01, "isotope": "25Mg", "quadrupole_coupling_size_MHz": 8.97, "highest_NQR_line_MHz": 2.69}, "Zr": {"Vzz_1e21_V_per_m2": 4.29, "asymmetry": 0.03, "isotope": "91Zr", "quadrupole_coupling_size_MHz": 18.3, "highest_NQR_line_MHz": 5.48}, "In": {"Vzz_1e21_V_per_m2": -5.32, "asymmetry": 0.05, "Vzz_axis": "along c", "isotope": "115In", "quadrupole_coupling_size_MHz": 99.3, "highest_NQR_line_MHz": 16.5}}}, "ground_state": {"method": "r²SCAN", "program": "dft", "energy_above_hull_meV_per_atom": 43, "magnetic_order": "antiferromagnetic"}, "notes_on_the_results": {"notes": ["By Löwdin's projections, In's p orbital along the axis of Vzz holds 0.97 electrons, and the two across it 0.99 each on average. These counts move charge from anions to cations, so they compare only between sites with like neighbours, and to about 0.03 electron. In our tests an imbalance of under 0.2 electron followed the gradient poorly.", "At Mg and Zr, a coarser mesh of k-points may change the gradient by up to a quarter, or by 0.04 × 10²¹ V/m² where it is small.", "The remaining notes are on the crystal's structure and ground state.", "DFT often gives a metal weak moments that the real one lacks, so this one's may not be real."]}, "run_times": {"this_property": ["r²SCAN single point with electric field gradients, 2 runs (8 atoms, spin-polarised): 47 s (1,080 k-points) and 91 s (2,304 k-points) on 16 vCPUs (AMD EPYC).", "r²SCAN single point (8 atoms, 1,600 k-points, spin-polarised): 80 s on 16 vCPUs (AMD EPYC).", "Together these used 58 vCPU-minutes."]}}